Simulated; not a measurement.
{"material": "amorphous SiO₂/largely crystalline HfO₂ with an oxide layer of 50% Al and 50% Hg", "family": "dipole layers between amorphous silica and largely crystalline hafnia", "design": {"dopant": "Hg", "codopant": "Al", "share": 50}, "added_cations_1e14_per_cm2": {"Al": 3.63, "Hg": 3.63}, "method": "Learned potentials made this structure. NEP89 quenched the two films, and PET-MAD relaxed them, and then, with every mass set to 25 u, melted the middle of the stack at 5000 K, held it at 3200 K for 4.5 ps, cooled it to 1400 K in 9 ps and then to 100 K, and relaxed it. r²SCAN at 500 eV (PAW, Γ point, dipole correction) then relaxed it for up to 12 steps, towards 0.12 eV/Å. Atoms tagged 0 stayed where the potentials put them, and those tagged 2 moved as one body. The undoped stacks' and crystalline oxides' values were calculated beforehand in the DFT code, with the same PAW files. A threshold shift is the vacuum step of a blank, which is the same stack with a layer of HfO₂, less this stack's.", "check_against_measurements": "This method missed its check: for six elements, differences between mean shifts were 0.32 V off, where 0.25 was allowed and predicting no change gives 0.44. That supports a large change's direction, and not its size. The other quantities are unchecked. Measured with Al alone, in other stacks: +40 mV for each 10¹⁴/cm² (Suarez-Segovia et al., IEEE Electron Device Letters), and +0.12 V for 0.56 nm of its oxide (Zheng et al., IEEE Transactions on Electron Devices, 2022). No measured shift was compared for Hg.", "limits": "There is no silicon channel, gate metal or fixed charge, and the layer was put at the interface by hand. The potentials have no explicit long-range electrostatics. PET-MAD's energies favour large dipoles more than r²SCAN's do, so it probably exaggerates differences between layers. The slab's free faces can set its gap. The melt's height is fixed by an assumed volume for each oxide, which the added thickness mostly repeats.", "note": "This is one small glass. Its step scatters from glass to glass by 0.6 to 1.2 V, depending on the layer, so only the mean of many is a prediction. A state's shares are as the DFT code divides it among the atoms, and another division would give other shares.", "zero_of_the_shifts": "The blank only adds HfO₂ to HfO₂, which should shift nothing, yet its vacuum step lies 0.26 ± 0.05 V from that of the stack with no layer, for an unknown cause. So the zero of these shifts is unsure by about that much, and those from the blank were mostly more negative than the measured ones.", "threshold_shift_of_all_cells_V": {"mean": -0.323, "standard_error": 0.075, "cells": 103, "mean_from_the_stack_with_no_layer": -0.052}, "r2SCAN": {"vacuum_step_hafnia_less_silica_eV": -0.341, "slab_gap_eV": 2.264, "highest_filled_state_shares": {"Si": 0.0, "O": 0.96, "Hf": 0.04, "Al": 0.0, "Hg": 0.0}, "lowest_empty_state_shares": {"Si": 0.02, "O": 0.47, "Hf": 0.04, "Al": 0.0, "Hg": 0.47}, "threshold_shift_V": -1.68, "largest_force_left_eV_per_angstrom": 0.121, "dopants": {"Al": {"effective_coordination_number": 4.57, "oxygen_bond_angstrom": 1.829, "share_of_its_oxygens_on_Si": 0.27, "share_of_its_oxygens_on_Hf": 0.73}, "Hg": {"effective_coordination_number": 2.4, "oxygen_bond_angstrom": 2.061, "share_of_its_oxygens_on_Si": 0.5, "share_of_its_oxygens_on_Hf": 0.5}}, "Si_O_Si_bridges": 43, "oxygens_on_one_Si": 10, "O_O_bonds": 0}, "structure_from_the_learned_potentials": {"cell_angstrom": [10.5, 10.5, 28.0], "elements": "Si O O Si O O Si O O O O O O O O O O O Si Si O Si O O O O Si Si O O Si O O Si Si O Si O Si Si O O O O Si Si O O O O O O O Si Si O O O Si Si Si O O Si O O O Si O O O Si O Hf Hf O Hf O O O Hf O O Hf O O O O O O Hf Hf Hf O O O O Hf O Hf Hf O O Hf Hf O O Hf O Hf Hf O Hf O Hf O Hf O O O O O Hf O O Hf O O O Hf O O O O O O O O O O O Hf O Hf O Al Hg Al Hg Hg O O O O O O Al Al O O Hg O", "tags": "110110010111001001101111011001000100010100000111100100100011011010001010111222122112212221121211222211121221122221121111221122121121211221221112111111111111111111", "positions_angstrom": [[3.512, 9.317, 10.816], [2.919, 6.345, 9.705], [6.627, 9.704, 5.157], [10.219, 0.734, 10.988], [6.219, 6.415, 11.628], [6.718, 4.893, 7.351], [4.509, 2.993, 8.064], [5.888, 2.916, 8.915], [7.6, 8.615, 7.448], [0.814, 0.735, 12.153], [4.051, 5.46, 12.659], [7.223, 9.594, 10.018], [5.556, 5.339, 5.013], [1.045, 4.351, 5.674], [4.444, 9.859, 9.602], [8.348, 3.036, 8.014], [1.243, 9.675, 5.288], [7.352, 4.804, 9.903], [1.365, 6.212, 10.375], [0.204, 8.68, 6.064], [4.136, 8.03, 11.562], [7.601, 9.808, 11.58], [3.34, 0.043, 11.879], [0.413, 7.304, 9.659], [4.457, 6.346, 7.133], [8.78, 0.465, 11.732], [4.873, 6.855, 12.438], [7.862, 9.688, 6.234], [9.864, 2.401, 5.977], [0.742, 4.73, 10.071], [4.021, 10.445, 8.173], [7.293, 3.114, 5.566], [2.915, 6.08, 5.04], [0.971, 3.169, 9.665], [3.371, 5.82, 8.196], [4.822, 3.277, 6.484], [7.117, 3.914, 8.594], [10.273, 9.999, 9.931], [1.555, 5.878, 5.93], [6.955, 6.342, 10.219], [3.652, 4.265, 8.613], [3.831, 10.454, 5.053], [1.917, 5.953, 7.511], [3.85, 1.557, 8.263], [6.113, 4.17, 6.012], [2.051, 0.007, 12.909], [6.011, 7.25, 9.177], [8.422, 5.834, 13.034], [6.502, 0.041, 12.513], [1.891, 1.73, 5.906], [5.171, 9.845, 7.192], [2.331, 2.646, 10.388], [8.015, 0.734, 6.722], [0.844, 2.901, 6.41], [8.532, 7.349, 13.54], [9.223, 9.119, 5.556], [2.683, 10.059, 7.338], [0.941, 3.118, 8.024], [0.684, 8.837, 9.262], [7.275, 8.312, 8.999], [2.395, 0.167, 5.851], [5.245, 7.372, 13.92], [8.061, 8.466, 12.415], [8.362, 2.306, 6.543], [2.139, 9.104, 9.952], [4.749, 7.971, 5.134], [0.517, 7.113, 5.672], [4.431, 6.442, 5.519], [8.26, 7.267, 9.832], [0.293, 8.938, 7.671], [10.282, 2.165, 10.214], [5.069, 9.499, 5.593], [0.741, 0.487, 16.852], [6.061, 0.571, 16.889], [7.575, 0.595, 14.156], [3.667, 9.17, 21.167], [4.784, 7.422, 21.456], [6.149, 0.419, 22.928], [9.775, 5.391, 17.078], [3.666, 5.675, 21.168], [4.782, 0.42, 21.453], [5.988, 9.059, 17.647], [8.873, 9.02, 17.342], [7.448, 9.164, 22.557], [3.667, 2.172, 21.166], [9.892, 7.634, 19.32], [8.917, 5.668, 21.168], [6.194, 2.164, 20.97], [8.592, 0.414, 22.979], [7.478, 4.396, 18.866], [9.029, 5.794, 18.808], [2.199, 9.169, 22.561], [4.074, 8.968, 18.489], [3.343, 3.922, 22.98], [4.659, 4.092, 19.361], [7.184, 0.445, 18.716], [8.592, 3.913, 22.978], [4.782, 3.923, 21.454], [8.597, 7.416, 22.985], [7.444, 2.164, 22.554], [2.352, 1.591, 16.105], [2.108, 6.767, 14.808], [3.583, 3.065, 15.274], [2.196, 2.171, 22.556], [5.78, 7.845, 15.781], [0.9, 3.921, 22.93], [8.919, 9.164, 21.167], [0.333, 9.387, 18.187], [0.544, 8.251, 16.418], [10.036, 7.416, 21.459], [10.032, 3.916, 21.454], [0.948, 9.159, 20.976], [7.447, 5.665, 22.557], [9.688, 0.09, 19.36], [7.915, 9.091, 19.059], [3.348, 7.423, 22.987], [4.16, 2.249, 18.756], [7.932, 7.673, 15.045], [7.4, 7.07, 18.963], [4.42, 0.337, 19.395], [6.195, 9.162, 20.972], [6.155, 7.416, 22.93], [7.908, 2.357, 18.851], [4.046, 0.73, 16.975], [6.15, 3.919, 22.928], [2.196, 5.671, 22.56], [5.863, 6.137, 16.807], [0.944, 2.164, 20.972], [10.094, 3.999, 19.266], [0.825, 4.186, 17.55], [6.195, 5.666, 20.972], [6.471, 9.808, 15.302], [0.945, 5.665, 20.974], [2.439, 2.74, 17.923], [10.066, 7.733, 13.973], [3.343, 0.422, 22.978], [8.916, 2.163, 21.164], [1.775, 8.979, 13.143], [0.905, 7.415, 22.935], [0.901, 0.421, 22.929], [4.678, 7.3, 19.346], [5.847, 5.692, 18.714], [2.146, 8.608, 18.35], [10.033, 0.415, 21.454], [8.811, 2.084, 17.214], [9.891, 1.486, 15.944], [4.663, 2.133, 13.5], [9.466, 8.618, 15.652], [8.748, 4.066, 13.888], [2.98, 4.938, 14.946], [9.018, 2.167, 14.41], [2.001, 5.73, 17.31], [0.681, 2.882, 15.958], [3.824, 8.1, 16.547], [2.41, 0.816, 14.252], [9.244, 10.364, 15.119], [2.112, 7.378, 16.569], [1.232, 7.395, 13.41], [6.384, 1.781, 15.158], [1.383, 6.416, 11.966], [3.37, 3.95, 11.508], [5.983, 2.399, 17.89]]}, "structure_after_r2SCAN": {"cell_angstrom": [10.5, 10.5, 28.0], "elements": "Si O O Si O O Si O O O O O O O O O O O Si Si O Si O O O O Si Si O O Si O O Si Si O Si O Si Si O O O O Si Si O O O O O O O Si Si O O O Si Si Si O O Si O O O Si O O O Si O Hf Hf O Hf O O O Hf O O Hf O O O O O O Hf Hf Hf O O O O Hf O Hf Hf O O Hf Hf O O Hf O Hf Hf O Hf O Hf O Hf O O O O O Hf O O Hf O O O Hf O O O O O O O O O O O Hf O Hf O Al Hg Al Hg Hg O O O O O O Al Al O O Hg O", "tags": "110110010111001001101111011001000100010100000111100100100011011010001010111222122112212221121211222211121221122221121111221122121121211221221112111111111111111111", "positions_angstrom": [[3.456, 9.382, 10.769], [2.872, 6.36, 9.692], [6.627, 9.704, 5.157], [10.136, 0.842, 10.948], [6.12, 6.42, 11.553], [6.718, 4.893, 7.351], [4.509, 2.993, 8.064], [5.886, 2.925, 8.918], [7.6, 8.615, 7.448], [0.718, 0.926, 12.135], [4.001, 5.54, 12.645], [7.181, 9.68, 9.867], [5.556, 5.339, 5.013], [1.045, 4.351, 5.674], [4.457, 9.879, 9.599], [8.348, 3.036, 8.014], [1.243, 9.675, 5.288], [7.363, 4.823, 9.891], [1.306, 6.25, 10.338], [0.204, 8.68, 6.064], [4.049, 8.079, 11.486], [7.463, 9.948, 11.427], [3.272, 0.153, 11.79], [0.366, 7.391, 9.7], [4.457, 6.346, 7.133], [8.68, 0.571, 11.659], [4.801, 6.926, 12.357], [7.862, 9.688, 6.234], [9.864, 2.401, 5.977], [0.642, 4.804, 9.978], [4.021, 10.445, 8.173], [7.293, 3.114, 5.566], [2.915, 6.08, 5.04], [0.898, 3.237, 9.646], [3.371, 5.82, 8.196], [4.822, 3.277, 6.484], [7.117, 3.914, 8.594], [10.248, 10.084, 9.925], [1.555, 5.878, 5.93], [6.935, 6.356, 10.194], [3.652, 4.265, 8.613], [3.831, 10.454, 5.053], [1.917, 5.953, 7.511], [3.85, 1.557, 8.263], [6.113, 4.17, 6.012], [1.937, 0.068, 12.757], [5.996, 7.245, 9.127], [8.323, 6.047, 12.887], [6.348, 0.252, 12.256], [1.891, 1.73, 5.906], [5.171, 9.845, 7.192], [2.238, 2.748, 10.422], [8.015, 0.734, 6.722], [0.844, 2.901, 6.41], [8.407, 7.549, 13.419], [9.223, 9.119, 5.556], [2.683, 10.059, 7.338], [0.941, 3.118, 8.024], [0.648, 8.907, 9.259], [7.238, 8.321, 8.974], [2.395, 0.167, 5.851], [5.198, 7.566, 13.766], [7.87, 8.638, 12.309], [8.362, 2.306, 6.543], [2.124, 9.194, 9.854], [4.749, 7.971, 5.134], [0.517, 7.113, 5.672], [4.431, 6.442, 5.519], [8.222, 7.318, 9.855], [0.293, 8.938, 7.671], [10.18, 2.26, 10.167], [5.069, 9.499, 5.593], [0.554, 0.713, 16.629], [6.139, 0.91, 16.697], [7.528, 0.826, 13.852], [3.48, 9.468, 20.859], [4.598, 7.719, 21.148], [5.963, 0.716, 22.62], [9.655, 5.684, 16.815], [3.479, 5.973, 20.859], [4.596, 0.718, 21.145], [5.897, 9.408, 17.424], [8.711, 9.373, 17.112], [7.261, 9.462, 22.248], [3.48, 2.47, 20.857], [9.722, 7.92, 19.025], [8.731, 5.965, 20.86], [6.007, 2.462, 20.662], [8.405, 0.712, 22.67], [7.321, 4.667, 18.58], [8.85, 6.066, 18.526], [2.013, 9.466, 22.252], [3.95, 9.276, 18.224], [3.156, 4.22, 22.672], [4.478, 4.394, 19.05], [6.993, 0.751, 18.649], [8.405, 4.211, 22.669], [4.595, 4.221, 21.145], [8.41, 7.714, 22.676], [7.258, 2.461, 22.246], [2.137, 1.825, 15.946], [2.011, 7.044, 14.657], [2.997, 3.167, 14.675], [2.01, 2.468, 22.247], [5.673, 8.137, 15.591], [0.714, 4.219, 22.621], [8.732, 9.462, 20.859], [0.174, 9.605, 18.032], [0.393, 8.49, 16.241], [9.849, 7.714, 21.151], [9.845, 4.213, 21.146], [0.761, 9.457, 20.668], [7.26, 5.963, 22.248], [9.55, 0.449, 19.071], [7.713, 9.368, 18.821], [3.162, 7.721, 22.678], [4.052, 2.54, 18.449], [7.819, 7.903, 14.912], [7.244, 7.344, 18.653], [4.217, 0.637, 19.09], [6.009, 9.46, 20.664], [5.968, 7.714, 22.622], [7.786, 2.63, 18.642], [4.017, 1.155, 16.643], [5.964, 4.217, 22.62], [2.01, 5.969, 22.251], [5.696, 6.408, 16.54], [0.757, 2.462, 20.664], [9.873, 4.194, 18.939], [0.692, 4.486, 17.321], [6.008, 5.964, 20.663], [6.391, 10.131, 15.06], [0.758, 5.962, 20.666], [2.315, 3.039, 17.619], [9.944, 7.941, 13.799], [3.156, 0.72, 22.67], [8.73, 2.461, 20.856], [1.584, 9.042, 12.699], [0.719, 7.713, 22.627], [0.714, 0.718, 22.621], [4.532, 7.596, 19.041], [5.673, 5.966, 18.445], [2.031, 8.858, 18.07], [9.846, 0.713, 21.146], [8.312, 2.028, 16.835], [9.679, 1.659, 15.744], [4.461, 1.544, 13.83], [9.342, 8.87, 15.474], [8.642, 4.281, 13.716], [2.625, 5.11, 14.695], [8.914, 2.378, 14.158], [1.901, 6.011, 17.122], [0.393, 3.094, 15.839], [3.724, 8.446, 16.29], [2.394, 0.671, 14.183], [9.152, 10.562, 14.823], [2.003, 7.675, 16.415], [1.082, 7.52, 13.254], [6.269, 2.113, 14.747], [1.301, 6.379, 11.94], [3.204, 4.12, 11.496], [5.888, 2.709, 17.655]]}, "run_times": ["melt and quench of 2 cells with the learned potential PET-MAD, 64 runs (162 atoms): 2,296 to 6,358 s each on 4 vCPUs (AMD EPYC, Intel Xeon).", "r²SCAN relaxation, 126 runs (162 atoms): 115 to 1,462 s each on 16 vCPUs (AMD EPYC, Intel Xeon).", "HSE06 single point, 4 runs (162 atoms): 617 to 666 s each on 16 vCPUs (AMD EPYC)."]}